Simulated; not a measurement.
{"material": "amorphous Ge₃₈Sb₆Te₂₉Se₂₇", "family": "selector and phase-change alloys", "design": {"base": "Ge", "second": "Te", "second_percent": 29, "third": "Se", "third_percent": 27, "fourth": "Sb", "fourth_percent": 6}, "nominal_atomic_percent": {"Ge": 38.0, "Sb": 6.0, "Se": 27.0, "Te": 29.0}, "method": "A learned potential (a NEP) cooled 6 melts of about 100 atoms (starting temperature 1200 K) at 0.7 K/ps, under 0.3 GPa, and another, PET-MAD, annealed them. r²SCAN+rVV10 then relaxed each glass's atoms and volume at 0 K. The melts were cooled under a load, which was chosen to bring six trial glasses near their measured densities. So fast a quench leaves more disorder than a real glass has, and the composition may really crystallise or unmix. The cells were relaxed in r²SCAN+rVV10 at one k-point, without spin, first by VASP and then more tightly by our DFT code, which moved a cell's atoms by up to 0.18 Å. The density, the neighbours, the spectrum and HSE06's levels are our DFT code's, of the cells as it left them. The moduli, the formation energy and any dielectric constant are VASP's, of the cells as VASP had left them. A cell counts as relaxed if no force is over 0.15 eV/Å. A learned potential proposes how the ions follow a strain or a field, and directions in which it slides are pinned. That can leave one cell's modulus a fifth too high. The moduli are Voigt's averages, an upper bound. Neighbours are counted within 0.4 Å of the sum of their covalent radii but not across four-membered rings, and their means are over the atoms. The mean bond length averages each kind of bond's median. The formation energy is from the elements' crystals and molecules, whose runs had their own cutoff and k-meshes, with no correction. The electrons' responses are plain r²SCAN's. The spectrum is our DFT code's, of independent electrons on a 2×2×2 mesh, with the empty bands raised by HSE06's shift. Tauc's line is fitted where α is 100,000 to 400,000 per cm. The index is at 1550 nm, from that spectrum alone. The index leaves out the defects' absorption, below the Tauc gap or under 0.25 eV in r²SCAN. From that cut up to the foot of the range of Tauc's fit, or to 0.2 eV above the cut if that is higher, ε₂ is capped by a curve of Tauc's form, (1 − cut/E)², which is scaled to meet the spectrum there, so that ε₂ falls to zero with no step. That shape is a choice. The index's standard error holds the cut and the cap still. A nearly gapless cell's index can be a fifth from the others'. The gap between a cell's HSE06 levels is left out where its gap at Γ in r²SCAN+rVV10 is under 0.25 eV, as such a cell may have a lower state with spin. In plain r²SCAN the mean gap of the cells whose HSE06 gaps are given is 0.55 eV at Γ, but 0.42 eV on the spectrum's mesh, so a gap at Γ can overstate a cell's band gap.", "check_against_measurements": {"summary": "Against measurements on chalcogenide films and glasses, this method's mean error, and its root-mean-square error in a change, were: density 3% low and 4% (32 cases, and 1 with no value); Young's modulus 14% low and 20% (32 cases); index 7% high and 11% (18 cases); dielectric constant κ 4% high and 24% (8 cases, and 2 with no value); Tauc gap 22% low and 29% (27 cases). Over amorphous materials of all sorts, they were 1% high and 2% for 50 bond lengths, and 1% high and 13% for 53 coordination numbers. Between like materials the Tauc gap did no better than predicting no change. There were too few cases to judge dielectric constant κ. No formation energy or thermal conductivity was compared. The check didn't have the cap on the spectrum, or our DFT code's relaxation, spectra and levels, so the errors with those are untested.", "properties": {"density": {"bar": "met", "least_change_taken_as_resolved": "10%"}, "Young's modulus": {"bar": "missed, with an error in a change of 20%, against a bar of 13% and 44% for predicting no change", "least_change_taken_as_resolved": "22%"}, "refractive index": {"bar": "missed, with an error in a change of 11%, against a bar of 3.5% and 22% for predicting no change", "least_change_taken_as_resolved": "13%"}, "mean bond length": {"bar": "missed, with an error in a change of 2.7% among films, against a bar of 2% and 22% for predicting no change", "least_change_taken_as_resolved": "4%"}, "mean coordination number": {"bar": "missed, with an error in a change of 13% (15% among films), against a bar of 10% and 69% for predicting no change", "least_change_taken_as_resolved": "17%"}}, "failed": {"Tauc gap, between like materials": "an error in a change of 29%, against a bar of 9% and 24% for predicting no change"}}, "density_g_per_cm3": {"mean": 5.173, "standard_error": 0.032, "cells": 6}, "youngs_modulus_gpa": null, "refractive_index": {"mean": 3.952, "standard_error": 0.064, "cells": 6}, "static_dielectric_constant": {"mean": 23.621, "standard_error": 0.537, "cells": 3}, "tauc_gap_ev": {"mean": 0.682, "standard_error": 0.06, "cells": 6}, "mean_coordination": {"mean": 2.85, "standard_error": 0.014, "cells": 6}, "mean_bond_length_angstrom": {"mean": 2.587, "standard_error": 0.014, "cells": 6}, "formation_energy_ev_per_atom": {"mean": -0.051, "standard_error": 0.002, "cells": 6}, "reuss_lower_bound_on_youngs_modulus_gpa": null, "neighbours": {"Ge": {"Ge": {"number": 0.57, "median_distance_angstrom": 2.547}, "Sb": {"number": 0.061, "median_distance_angstrom": 2.775}, "Se": {"number": 1.434, "median_distance_angstrom": 2.438}, "Te": {"number": 1.522, "median_distance_angstrom": 2.664}}, "Sb": {"Ge": {"number": 0.389, "median_distance_angstrom": 2.775}, "Se": {"number": 1.111, "median_distance_angstrom": 2.646}, "Te": {"number": 1.722, "median_distance_angstrom": 2.905}}, "Se": {"Ge": {"number": 2.019, "median_distance_angstrom": 2.438}, "Sb": {"number": 0.247, "median_distance_angstrom": 2.646}}, "Te": {"Ge": {"number": 1.994, "median_distance_angstrom": 2.664}, "Sb": {"number": 0.356, "median_distance_angstrom": 2.905}}}, "spectrum": {"note": "Near and below the gap it includes the defect states that so fast a quench leaves. There one cell's transition can dominate, and so coarse a mesh can exaggerate it.", "photon_energy_ev": [0.2, 0.7, 1.2, 1.7, 2.2, 2.7, 3.2, 3.7], "epsilon_2": [0.0, 1.897, 4.937, 8.184, 10.768, 12.574, 13.179, 13.08]}, "each_cells_hse06_gap_between_levels_at_gamma_ev": [0.955, null, 0.904, 0.655, 0.789, 0.738], "hse06_shift_of_the_spectrum_ev": 0.312, "each_cells_refractive_index": [3.893, 3.995, 3.825, 4.114, 3.741, 4.13], "notes_on_the_results": {"why_null": "Values of youngs_modulus_gpa and reuss_lower_bound_on_youngs_modulus_gpa that aren't known to be sound are left out.", "remarks": ["Cell 2 gave no response to a field. As VASP had left it, its gap in r²SCAN is under 0.25 eV, which is too narrow for a finite field.", "HSE06's highest filled and lowest empty levels at Γ may be a defect's.", "HSE06's shift is how much further apart it puts the six levels on each side of the gap, on average, than r²SCAN does.", "Tauc's line is fitted to the cells' mean r²SCAN spectrum of independent electrons, raised by HSE06's shift, where α is 100,000 to 400,000 cm⁻¹.", "The cells that have a spectrum have a mean density of 5.173 g/cm³.", "These cells' mean spectrum absorbs at the index's wavelength (α is about 20,000 cm⁻¹, before any cap), so that figure is the real part.", "The index depends on the place and the shape of its cut. With a linear ramp from 0.2 eV below the cut to 0.2 eV above it, in place of the cap, it would be 4.007."]}, "run_times": ["melt and quench on a learned NEP in LAMMPS, and an anneal on PET-MAD-S 1.6, 6 runs (100 atoms): 890 to 923 s each on 4 vCPUs (AMD EPYC).", "r²SCAN+rVV10 relaxation in our DFT code, 6 runs (100 atoms): 66 to 203 s each on 8 vCPUs (AMD EPYC, Intel Xeon).", "r²SCAN optical spectrum and HSE06 levels in our DFT code, 6 runs (100 atoms): 113 to 296 s each on 16 vCPUs (AMD EPYC, Intel Xeon)."]}